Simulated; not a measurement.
{"step": "cyclo[CH(SiH)CHCHCHCH]* → (Cp)* + SiH*", "abbreviations": {"Cp": "cyclopentadienyl, C5H5"}, "face": "IrSi(011)", "about": "Part of a network of reactions for the thermal atomic layer deposition of IrSi on itself. The slab was cut from the crystal at rev-vdW-DF2's lattice (a = 5.556, b = 3.295, c = 6.265 Å), and is 7.4 Å thick, with its lowest 50% of atoms held and Si outermost. In rev-vdW-DF2 it had the lowest surface energy, by only 1 to 3%, of 38 endings of 9 low-index faces that aren't polar, each in its smallest cell, at chemical potentials midway between those of the film's equilibria with its two neighbouring solids. In rev-vdW-DF2's tests of this slab with Cl, CO and an adatom, a finer k-mesh than the energies' moved an energy of adsorption by up to 0.03 eV (1.6%), and more held layers by 0.07 eV (4.1%), where the percentages are of those energies' mean size.", "method": "Plane-wave PAW DFT in our DFT code. rev-vdW-DF2 made the structures and vibrations, from starts that learned potentials proposed, and r²SCAN+rVV10, optB88-vdW and RPBE are single points on those structures. optB88-vdW is close kin to rev-vdW-DF2, so their agreement shows little, and RPBE has no dispersion, so it binds large fragments too weakly. A star marks what is adsorbed. Each fragment is alone in its cell on a clean face, where a film that grows is crowded and rough. Energies are electronic, with no zero-point energy unless they say so. The slab is Ir48Si48, with its lowest 48 atoms held, in a cell of 1.57 nm² by 25 Å, with a dipole correction. Its k-mesh is 2×2 shifted for structures and 2×2 shifted for energies, which are extrapolated from a Gaussian smearing of 0.2 eV. Each energy had a search for lower electronic states. rev-vdW-DF2's also tested for a magnet, and the other methods have spin only where it found one. Wavenumbers are with the slab held still, so by the reduced mass the stretch of a bond to one of its atoms is too low, by up to about half where that atom is much the lighter. Reactants and products are each at their lowest found, and apart, from runs that aren't among those timed here. Atoms count as bonded within 1.22 times the sum of their covalent radii plus 0.1 Å, and hollows of different stacking aren't told apart.", "search": "The learned potential PET-MAD began 18 scans and 40 guesses with the bonds half made, and refined the lowest, which it also tried at 24 other places. Another learned potential climbed from 32 copies of the lowest tops. DFT tried 1 of the lowest paths, and a lower one may exist. Moves between sites and conformers are taken to be faster than the step. One calculator jumped between all these structures, which is the likely cause of any warning on its trajectory's energy.", "known_errors": ["Against 15 barriers of small molecules on Ru, Rh, Ir and NiAl, derived from measurements (three are those of functionals that match molecular beams, one of them RPBE), the mean absolute error was 0.41 eV (46% of the mean size) in rev-vdW-DF2, 0.50 (55%) in r²SCAN+rVV10, 0.35 (39%) in optB88-vdW and 0.16 (18%) in RPBE. On average rev-vdW-DF2 put the 7 from the gas 0.56 eV (77%) too low, the 5 splittings on the surface 0.29 eV (31%) too low and the 3 recombinations 0.28 eV (22%) too high. In rev-vdW-DF2, 29 differences between them of over 0.2 eV (0.87 on average) were 58% off, and 86% had the right sign. So rev-vdW-DF2 missed our pass mark (0.2 eV and 25%, with differences under 50% off and 85% right in sign). RPBE met it. Trends between faces are barely tested. No measured case had a halogen, a precursor or a large ligand, or was on Mo or a silicide.", "A random 162 steps were searched again on PET-MAD alone, about three times as hard and from another seed. In rev-vdW-DF2 its top was over 0.1 eV lower (about 14% of a typical barrier) in 24, and that much higher in 11. Only 10 of the lower ones were converged saddles that lead to the products, and those were at most 0.5 eV lower.", "As a test of the program alone, VASP made r²SCAN+rVV10 single points on the same structures for 1099 steps of smaller fragments without spin. Its barriers differed from our DFT code's by a mean 0.004 eV (0.6% of their mean size), and by at most 0.03."], "outcome": "The top is a saddle that was converged on DFT's forces, with a negative curvature along its mode. DFT relaxations from its two sides gave the structures before and after it. Those could stop at 0.05 eV/Å, so either may be a shelf and no true minimum.", "top_above_the_reactants_eV": {"rev-vdW-DF2": 0.48, "r²SCAN+rVV10": 0.45, "optB88-vdW": 0.57, "RPBE": 0.41, "range": "0.16 eV, 34% of their mean size (0.12 eV without RPBE)"}, "reaction_energy_eV": {"rev-vdW-DF2": 0.38, "r²SCAN+rVV10": 0.37, "optB88-vdW": 0.35, "RPBE": 0.03, "range": "0.35 eV, 124% of their mean size (0.03 eV without RPBE)", "signs": "too near zero to tell"}, "rates": {"about": "By transition-state theory, at kT/h over the highest in free energy of the top and the two sides, with no tunnelling, diffusion or count of equivalent paths. Where two fragments meet, a constant is per site, and is to be multiplied by both coverages. The adsorbate's atoms vibrate harmonically on a rigid slab, with imaginary modes and those under 50 cm⁻¹ raised to that, which understates the entropy of what is loosely bound.", "°C": [200, 300, 400], "forward": {"rev-vdW-DF2_zero_point_change_to_the_top_eV": -0.04, "rev-vdW-DF2_prefactor_over_the_top_at_300_°C_per_s": "6.5e+12", "log10_rate_constant_per_s": {"rev-vdW-DF2": [8.1, 9.0, 9.6], "r²SCAN+rVV10": [8.5, 9.3, 9.8], "optB88-vdW": [7.1, 8.2, 8.9], "RPBE": [8.9, 9.6, 10.1], "range": [1.8, 1.4, 1.2], "range_without_RPBE": [1.4, 1.1, 0.9]}}, "backward": {"rev-vdW-DF2_zero_point_change_to_the_top_eV": -0.01, "rev-vdW-DF2_prefactor_over_the_top_at_300_°C_per_s": "2.0e+12", "log10_rate_constant_per_s": {"rev-vdW-DF2": [11.4, 11.5, 11.7], "r²SCAN+rVV10": [11.7, 11.8, 11.9], "optB88-vdW": [10.0, 10.4, 10.7], "RPBE": [8.5, 9.2, 9.6], "range": [3.2, 2.6, 2.3], "range_without_RPBE": [1.7, 1.4, 1.2]}}}, "in_rev-vdW-DF2": {"apart": {"cyclo[CH(SiH)CHCHCHCH]*": "Si to 2 Ir; C to 1 Si (×2); C to 1 Ir", "(Cp)*": "C to 1 Ir; C to 1 Si (×2)", "SiH*": "Si to 4 Ir and 2 Si"}, "along_the_path": {"before": {"eV_against_the_top_on_the_structures_mesh": -0.03, "parting_Si1–C3_Å": 1.99, "bonded": "Si to 2 Ir and 1 Si; C to 1 Si (×2); C to 1 Ir"}, "top": {"eV_against_the_top_on_the_structures_mesh": 0.0, "parting_Si1–C3_Å": 2.18, "bonded": "Si to 2 Ir and 2 Si; C to 1 Si (×2); C to 1 Ir"}, "after": {"eV_against_the_top_on_the_structures_mesh": -0.14, "parting_Si1–C3_Å": 3.12, "bonded": "Si to 3 Ir and 2 Si; C to 1 Si (×2); C to 1 Ir"}}, "at_the_top": {"bonds_to_the_slab_Å": {"Si1–Ir(s)": [2.35, 2.45], "Si1–Si(s)": [2.75, 2.91], "C5–Si(s)": [1.91], "C7–Ir(s)": [2.21], "C9–Si(s)": [2.05]}, "own_bonds_Å": {"Si1–H2": 1.5, "Si1–C3": 2.18, "C3–C5": 1.52, "C5–C7": 1.54, "C7–C9": 1.53, "C3–C11": 1.41, "C9–C11": 1.43}, "bader_charge_e": -0.27, "bader_charges_e": {"Si1": 1.57, "C3": -0.32, "C5": -0.59, "C7": -0.1, "C9": -0.44, "C11": -0.02}, "work_function_eV": {"clean": 4.95, "with_it": 4.29}, "d_band_centre_of_the_bonded_atoms_when_clean_eV": -2.12, "largest_move_of_a_slab_atom_Å": 0.26, "wavenumbers_cm-1": "26 132 177 193 239 265 318 348 399 514 591 629 642 723 754 796 818 850 889 907 921 979 1007 1027 1045 1172 1206 1243 1324 1402 2040 2976 3000 3014 3043 3084", "structure_Å": "Si1 0.00 0.00 1.06; H2 0.97 -0.70 1.97; C3 -1.52 0.47 2.55; H4 -0.81 0.87 3.28; C5 -2.53 1.36 1.86; H6 -2.80 2.27 2.42; C7 -3.70 0.44 1.48; H8 -4.70 0.79 1.78; C9 -3.31 -0.95 2.00; H10 -4.10 -1.59 2.42; C11 -2.09 -0.81 2.73; H12 -1.61 -1.62 3.27; Si(s) 1.14 -0.26 -1.60; Ir(s) -1.19 -0.64 -0.86; Ir(s) 0.46 1.86 -0.47; Si(s) -1.91 1.71 0.08; Ir(s) -3.88 0.34 -0.72; Si(s) -3.07 -1.80 0.15"}}, "doubts": ["Some of these results are doubtful; see the notes after them."], "notes_on_the_results": {"doubts": ["On a rigid slab the saddle has no imaginary mode, so its lowest one is left out of the rates."]}, "run_times": ["a search for a fragment's poses with the learned potential PET-MAD (108 atoms): 645 s on 16 vCPUs (AMD EPYC).", "a search for a step's saddles with the learned potential PET-MAD (108 atoms): 1,064 s on 16 vCPUs (Intel Xeon).", "rev-vdW-DF2 search for a saddle and its ends in our DFT code, with the learned potential PET-MAD choosing the steps (108 atoms): 613 s on 16 vCPUs (Intel Xeon).", "rev-vdW-DF2 relaxation of a slab in our DFT code (96 atoms): 55 s on 16 vCPUs (AMD EPYC).", "rev-vdW-DF2 single point on a slab in our DFT code, with a search for lower electronic states, 3 runs (96 to 108 atoms): 29 to 329 s each on 16 vCPUs (AMD EPYC).", "r²SCAN+rVV10 single point on a slab in our DFT code, with a search for lower electronic states, 2 runs (96 to 108 atoms): 116 to 172 s each on 16 vCPUs (AMD EPYC).", "optB88-vdW single point on a slab in our DFT code, with a search for lower electronic states, 2 runs (96 to 108 atoms): 31 to 91 s each on 16 vCPUs (AMD EPYC, Intel Xeon).", "RPBE single point on a slab in our DFT code, with a search for lower electronic states, 2 runs (96 to 108 atoms): 21 to 28 s each on 16 vCPUs (AMD EPYC).", "searches for saddles and their ends with a learned potential, and not DFT (108 atoms): 22 s on one shared H100.", "rev-vdW-DF2 force constants of an adsorbate by finite differences in our DFT code, 2 runs (108 atoms): 825 to 1,984 s each on 16 vCPUs (AMD EPYC, Intel Xeon)."]}